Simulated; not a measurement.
{"formula": "Np5Ge4", "space_group": "P6_3/mcm", "property": "magnetic ground state among collinear orders", "method": {"name": "r²SCAN", "program": "dft", "known_error": "On compounds of Ce, Yb and the actinides in our tests, it told rightly whether a magnet has a net moment or is an antiferromagnet in 29 of 41, and gave moments to 30 of 43 that have no magnetic order."}, "notes": ["The moments are spins alone, and a site's is that within a sphere whose radius is about 0.4 of its atom's shortest bond.", "A label such as Np1 counts that element's sites, in the structure's order.", "The values with spin–orbit coupling rest on a further run, with no atom moved and the spins started along c. All the others leave it out. A small change in an actinide's spin doesn't show that the coupling matters little.", "The polarisation is averaged over about 0.1 eV.", "A real form can lie above another if it is made at high pressure or temperature. DFT can also misrank two forms, as r²SCAN puts rutile above anatase, and hcp Co above bcc.", "A partly filled 5f shell has several states in r²SCAN, and a calculation can end in one that is up to 0.1 eV per atom above the lowest, with another gap and another ranking of the magnetic orders. In our tests, r²SCAN's volumes for metals with moments on uranium, plutonium or americium ran from 6% too small to 15% too large.", "The moments on neptunium are the spins alone, without the orbital moment, which opposes the spin and is usually as large or larger. The real moments on neptunium, and their order, may be quite different, and in many such metals they vanish.", "The fillings of the 5f orbitals in these states weren't compared, so some of the difference between them may not be a coupling of the spins.", "DFT can miss strong correlation in the 5f bands of neptunium, so the real states at the Fermi level may be quite different.", "r²SCAN can give a metal moments that are too large, or that the real one lacks, and can choose the wrong order."], "caution": "Some of these results are doubtful; see the notes after them.", "values": {"magnetic_order": "ferromagnetic", "kind_of_order_is_decided_in_this_method": true, "net_moment_μB_per_formula_unit": 21.65, "magnetisation_T": 1.2, "site_moments_μB": {"Np1": 4.06, "Np2": 3.6, "Ge1": -0.06, "Ge2": -0.19}, "spin_polarisation_at_fermi_level_percent": 39, "with_spin_orbit": {"sizes_of_spin_moments_μB": {"Np": {"from": 3.4, "to": 3.85}, "Ge": {"from": 0.07, "to": 0.19}}, "net_spin_moment_μB_per_formula_unit": 20.61}, "without_it_on_the_same_k_points": {"sizes_of_spin_moments_μB": {"Np": {"from": 3.61, "to": 4.06}, "Ge": {"from": 0.06, "to": 0.18}}, "net_spin_moment_μB_per_formula_unit": 21.72}, "list_of_orders": [{"order": "parallel spins", "energy_meV_per_magnetic_atom": 0}, {"order": "spins opposed in none of the Np1–Np1 pairs at 3.01 Å, half of the Np1–Np2 pairs at 3.58 Å and 1/3 of the Np2–Np2 pairs at 3.94 Å", "energy_meV_per_magnetic_atom": 50}, {"order": "spins opposed in none of the Np1–Np1 pairs at 3.01 Å, 1/3 of the Np1–Np2 pairs at 3.58 Å and 1/3 of the Np2–Np2 pairs at 3.94 Å", "energy_meV_per_magnetic_atom": 52}, {"order": "spins opposed in all of the Np1–Np1 pairs at 3.01 Å, half of the Np1–Np2 pairs at 3.58 Å and all of the Np2–Np2 pairs at 3.94 Å", "energy_meV_per_magnetic_atom": 131}]}, "structure": {"cell": {"a": 8.986, "c": 6.026}, "sites": [["Np", "4d", "1/3", "2/3", 0], ["Np", "6g", 0.2823, 0, 0.25], ["Ge", "2b", 0, 0, 0], ["Ge", "6g", 0.6245, 0, 0.25]], "relaxed_in": "r²SCAN", "starting_structure": "a calculated one from the Materials Project"}, "ground_state": {"method": "r²SCAN", "program": "dft", "energy_above_hull_meV_per_atom": 71}, "notes_on_the_results": {"notes": ["By their coarse meshes of k-points, the list's energies can be several meV off.", "The crystal lies 71 meV per atom above another structure of this formula, one built by analogy with a form of Ce₅Ge₄, in space group Pnma.", "This is the lowest state found from 11 collinear starts. The list's distances and energies, per Np, are from rougher runs with fewer k-points, on the structure relaxed from parallel spins. With the two compared states relaxed and with the full k-points, the best other state lies 57 meV per Np higher. The list leaves out further states, from +82 up."]}}